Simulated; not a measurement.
{"formula": "Hf2Pd3Cu4", "space_group": "C2/m", "property": "optical response and colour of a metal", "method": {"name": "r²SCAN", "program": "dft", "known_error": "In our tests on 21 metals, its reflectance near 633 nm missed the measured one by 4 percentage points in the median, but by 19 to 28 in copper, TiN and AuAl₂, and in an earlier test by 38 in VN."}, "notes": ["The spectrum is that of independent particles, without local fields or spin–orbit coupling. The free electrons' damping isn't calculated, but taken as 0.1 eV. The transitions between bands are smeared by 0.1 eV, and their lifetimes, which would smooth peaks and dips, are left out.", "A reflectance is a flat surface's at normal incidence, and the colour is that of its mirror reflection in daylight. They and ε are means over polarisations. The film is free-standing and has that mean ε, and the sunlight is AM1.5G. The sphere is far smaller than the wavelength, and a value for a range is a mean over photon energy. The dip is the lowest clear local minimum from 390 to 750 nm, and its place is only rough.", "r²SCAN puts the filled d bands of Cu too high, so any transitions from them begin too low, in a true metal by some tenths of an eV.", "The lowest plasmon is taken as the first energy at which ε₁ rises through zero with an ε₂ under 2, or under 5 if that zero is sharp. The strongest peak of energy loss can lie far higher. Over 8 eV ε₁ often grazes zero, so the plasmon can be many eV wide, and another zero could have counted. Its energy hasn't been tested against measurement."], "structure": {"cell": {"a": 8.872, "b": 3.819, "c": 8.316, "beta": 110.81}, "sites": [["Hf", "4i", 0.3325, 0, 0.773], ["Pd", "2a", 0, 0, 0], ["Pd", "4i", 0.3352, 0, 0.437], ["Cu", "4i", 0.0044, 0, 0.6682], ["Cu", "4i", 0.3332, 0, 0.1075]], "relaxed_in": "r²SCAN", "starting_structure": "a calculated one from the Alexandria database"}, "values": {"unscreened_plasma_energy_of_free_electrons_eV": 3.92, "least_unscreened_plasma_energy_over_polarisations_eV": 3.55, "polarisation_of_plasmon_and_onset": "in the direction in which the crystal conducts best", "lowest_plasmon_eV": 13.19, "interband_onset_eV": null, "reflectance_percent": {"450 nm": 51, "550 nm": 49, "633 nm": 48, "650 nm": 48}, "permittivity_at_633_nm": {"ε1": 7.5, "ε2": 18}, "dip_in_reflectance": {"wavelength_nm": 630, "reflectance_percent": 47}, "interband_ε2": {"0.5 eV": 36, "0.75 eV": 30, "1 eV": 30, "1.25 eV": 22, "1.5 eV": 19, "2 eV": 18, "3 eV": 18, "5 eV": 9.8}, "colour_CIELAB": {"L*": 75, "a*": 0, "b*": -2, "C*": 2}, "sunlight_absorbed_by_an_opaque_piece_percent": 47, "daylight_through_a_10_nm_film_percent": 23, "width_of_hyperbolic_range_eV": 0.0, "absorption_of_a_small_sphere_in_water_um2_per_um3": {"400 to 700 nm": 11, "700 to 1350 nm": 5.7}, "mean_interband_ε2_from_800_to_2500_nm": 27}, "ground_state": {"method": "r²SCAN", "program": "dft", "energy_above_hull_meV_per_atom": 88, "magnetic_order": "none"}, "notes_on_the_results": {"notes": ["The free electrons' plasma energy is 3.92 eV (4.4 along b, 3.7 at 43° from a and 3.6 at 22° from c). The plasmon is given for light polarised in the direction in which the crystal conducts best. That polarisation's ε₁ first rises through zero at 1.16 eV, but with an ε₂ of 20 that is too damped to count as a plasmon. The lowest zero that is sharp, or has little loss, is the plasmon at 13.19 eV.", "For light polarised in the direction in which the crystal conducts best, the ε₂ of the transitions between bands is already over 1 at 0.3 eV, the lowest energy that is looked at, so no onset is given. A clear window, in which it stays under 1 just above the plasmon, is looked for only where the plasmon lies under 5 eV.", "At 633 nm, depending on the polarisation, the reflectance runs from 43 to 50%, a contrast of 6 points by the unrounded values.", "The absorption of a small sphere of it in water has no strong, clear peak between 0.5 and 5 eV, but rises to 54 μm² per μm³ by 5 eV. The sphere's plasmon needs ε₁ near −3.5 and a small ε₂.", "From 2.73 eV to 4.02 eV, ε₁ is negative for one polarisation and positive for another, and that is the widest of several such stretches. But to count as hyperbolic it has to be larger in size than ε₂ in both, and no such range is 0.05 eV wide. Within that stretch it comes nearest at 3.80 eV, where ε is −1.4 + 15i at 16° from a and 1.3 + 14i at 37° from c."]}, "run_times": {"this_property": ["r²SCAN single point with independent-particle optics (9 atoms, 480 k-points, 240-point k-mesh for the optics, 158 bands, k·p interpolation between the k-points): 2.9 min on 4 vCPUs (AMD EPYC)."]}}